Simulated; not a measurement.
{"what": "Modifying a surface, as before an etch: added S, on bare Cu(110)", "coverage": "8 S atoms in the cell, which is 11.2 per nm², or 1 for each (1×1) cell of the unreconstructed face", "series": "The coverage changes, through 1, 2, 4, 6, 8 and 12 in the cell.", "method": "Plane-wave PAW DFT in our DFT code, with a smooth cutoff centred on 570 eV, a Γ-centred 3×5 mesh, a dipole correction, and Gaussian smearing of 0.2 eV, extrapolated to zero. Slabs and gases were relaxed in r²SCAN+rVV10. RPBE and rev-vdW-DF2 are single points on the r²SCAN+rVV10 structures and lattice, and of those only rev-vdW-DF2 has dispersion. The cell keeps the untreated lattice, so a modified layer can be strained. Energies have no zero-point, thermal or spin–orbit terms, and none is a barrier. Each slab's energy had a search for lower electronic states, spin-polarised ones included. Each gas is the lowest of a few shapes, in each functional's own lowest spin, which needn't be the measured ground state.", "starting_surface": "Cu₆₄, over 71.7 Å². The slab was cut from the bulk crystal, with 8 atomic layers. The lowest 3 are held at the bulk's places.", "search": "Basin hopping with short anneals, on the learned potentials PET-MAD-XS and PET-MAD-S (1.6), which have no spin, tried 11,551 structures, with the added atoms on the surface, in its bonds and beneath it. From the lowest, 200 more were tried on another learned potential. The lowest structures at a lower coverage (repeated at other sites) and with other added elements were also tried here, first on a learned potential. The surface's own atoms could move, but none was added or lost. A structure didn't count if a molecule had come off, if two like added atoms had bonded, if one lay among the held atoms, or if it stood over 6 Å above the starting top. DFT calculated 20 of them and relaxed 7, with PET-MAD-S choosing the optimiser's steps. DFT ranked them without spin, apart from the few that had a search for lower states, and then tried 18 of the others again with spin. The lowest in this cell needn't be the real surface's form, nor one that it can reach.", "known_errors": "This kind's check against measurements passed for structures, and missed for energies and levels. In r²SCAN+rVV10, 25 bond lengths of adatoms on metals, Si and Ge were off by a mean 1.3% (0.03 Å), and the commonest site was right in all 30 layers, though for I on Ni(100) the lowest structure was a rebuilt one, and not the measured overlayer. It overbound H, O, Cl and I on metals by a mean 12% of the bond to the free atom (0.41 eV in 14 cases, against a mark of 8%), and by 28% in the four with a halogen. On those 14, rev-vdW-DF2 erred by 12% and RPBE by 5%. They take the lowest calculated coverage, which can be below the measured one. In r²SCAN+rVV10, eight changes of a work function, ionisation energy or electron affinity were off by a mean 38% (0.51 eV, against a mark of 25%), and 11 of 12 measured signs were right. The largest error was 87% (2.6 eV), for O on diamond, where the search found a rebuilt layer that the real surface needn't have. Against nine measured enthalpies of reactions among main-group gases, the bare electronic energies were off by a mean 2% (0.16 eV) in r²SCAN+rVV10, 8% in RPBE, 5% in rev-vdW-DF2 and 2% in HSE06. Against four of tungsten's fluorides, which also lack spin–orbit coupling, r²SCAN+rVV10 overbound by a mean 7% (0.9 eV). Removal energies haven't been checked against measurements, and aren't etch rates. They can jump by several eV between coverages, with how well the hole heals. Of about 1,600 whose remaining atoms another calculation also reached, a fifth were over 10% lower with the rest in its lowest known form. RPBE's removal energies can be far below the others'. In one test each on Si, TiN and HfO₂, relaxing the slabs in RPBE at its own volume raised them by 1, 5 and 19% (up to 0.65 eV), which closed under a fifth of that difference. A second search, twice as hard and from another seed, ended over 0.05 eV a cell above or below the first in 3 of 78 plain overlayers, and in 33 of 76 rebuilt layers. Those 33 differed by a median 3% of the mean reaction energy (0.04 eV), and four by over 10%. On the same structures and one k-point, VASP differed from our DFT code by a mean 0.7% in both 173 reaction energies (0.01 eV) and 100 removal energies (0.03 eV). Lower structures can still have been missed. A rebuilt layer's shift of levels depends on the structure that its search ended in, which all the methods share. In 76 such layers a second search moved it by a mean 22% (0.24 eV) in r²SCAN+rVV10, and by up to 2 eV, with a change of sign. It moved 78 plain overlayers' shifts by a mean 4%, and seven of those by 0.05 to 0.5 eV.", "lowest_structure_in_r²SCAN+rVV10": "Back bonds broken in the cell: 22. Added atoms that lie beneath a neighbour: 2. Atoms other than H, N, O, S and halogens that lie over 1.2 Å from the starting places that they best match: 4 Cu (up to 3.4 Å; 2 lifted by over 1.5 Å, and at most 2.7). New bonds among the surface's own atoms: 4 Cu–Cu.", "reaction_energies_eV (negative is downhill)": [{"reaction": "1/2 S₂(g) → S(surface)", "mean_from_the_starting_surface": {"r²SCAN+rVV10": -1.96, "RPBE": -1.24, "rev-vdW-DF2": -1.75}, "methods_on_its_sign": "they agree", "mean_from_6_to_8_in_the_cell": {"r²SCAN+rVV10": -0.93, "RPBE": -0.41, "rev-vdW-DF2": -0.91}}, {"reaction": "S(g) → S(surface)", "mean_from_the_starting_surface": {"r²SCAN+rVV10": -4.39, "RPBE": -3.58, "rev-vdW-DF2": -4.22}, "methods_on_its_sign": "they agree"}, {"reaction": "H₂S(g) → S(surface) + H₂(g)", "mean_from_the_starting_surface": {"r²SCAN+rVV10": -1.14, "RPBE": -0.47, "rev-vdW-DF2": -0.99}, "methods_on_its_sign": "they agree"}], "taking_off_an_atom": {"about": "The energy to take one atom of the surface into the gas, alone or with ligands from within 5 Å. PET-MAD-S ranked up to 12 unlike atoms that have enough within that reach, mostly with only their own and the nearest others, and DFT relaxed what the easiest of those left behind. That had no further search, so each value is an upper bound on its reaction's energy in this cell. A lone atom was taken from a modified site. Bonds and moves are net changes, since a like atom can drop into the hole. Only these products were tried.", "from_this_surface": [{"leaves_as": "Cu(g)", "its_unpaired_electrons_in_r²SCAN+rVV10": 1, "energy_eV": {"r²SCAN+rVV10": 4.48, "RPBE": 3.13, "rev-vdW-DF2": 3.83}, "methods_on_the_sign": "they agree", "bonds_cut": {"Cu–Cu": 7, "Cu–S": 2}, "atoms_tried": 8, "largest_move_of_the_rest_Å": 0.2}], "from_the_starting_surface": [{"leaves_as": "Cu(g)", "its_unpaired_electrons_in_r²SCAN+rVV10": 1, "energy_eV": {"r²SCAN+rVV10": 4.51, "RPBE": 3.31, "rev-vdW-DF2": 3.91}, "methods_on_the_sign": "they agree", "bonds_cut": {"Cu–Cu": 7}, "atoms_tried": 3, "largest_move_of_the_rest_Å": 0.06}]}, "the_modified_layer": {"about": "All in r²SCAN+rVV10, as means over each group. For the surface's own atoms, two numbers are the values before and after the modification. Bonds are judged by distance. A back bond joins two of the starting surface's atoms, other than H and terminal groups, and counts as broken once it's 25% longer or another atom has gone into it. ICOHP (more negative for a stronger covalent bond, and not a bond energy) and the bond order ICOBI come from our DFT code's own, still provisional projection, and compare only between bonds of the same elements. Bader's charges are left out where their basins are in doubt. Löwdin's depend on the projection, and show only trends.", "added_atoms": [{"atoms": "4 S, bonded to 4 Cu", "height_over_those_Å": 1.07, "Bader_charge_e": -0.68, "Löwdin_charge_e": -0.69, "S–Cu": {"length_Å": 2.261, "range_Å": [2.18, 2.44], "ICOHP_eV": -2.05, "ICOBI": 0.3}}, {"atoms": "2 S, bonded to 9 Cu, with at least one of those over 0.6 Å above it", "height_over_those_Å": 0.41, "Bader_charge_e": -0.8, "Löwdin_charge_e": -0.78, "S–Cu": {"length_Å": 2.469, "range_Å": [2.38, 2.56], "ICOHP_eV": -0.99, "ICOBI": 0.13}}, {"atoms": "2 S, bonded to 5 Cu", "height_over_those_Å": 0.77, "Bader_charge_e": -0.79, "Löwdin_charge_e": -0.79, "S–Cu": {"length_Å": 2.308, "range_Å": [2.23, 2.39], "ICOHP_eV": -1.78, "ICOBI": 0.24}}], "lowest_and_highest_added_atom_over_the_starting_top_Å": [-1.36, 2.18], "mean_distance_to_the_nearest_like_added_atom_Å": {"S": 3.39}, "the_surface's_atoms": [{"atoms": "6 Cu, bonded to 1 S of the added atoms", "rise_Å": 0.0, "Bader_charge_e": [-0.01, 0.11], "change_of_Löwdin_charge_e": 0.11, "back_bonds_an_atom": {"before": 11.3, "kept": 11.0, "broken": 0.3}, "kept_back_bonds": {"to": "Cu", "length_Å": [2.511, 2.545], "ICOHP_eV": [-0.84, -0.78], "ICOBI": [0.109, 0.101]}}, {"atoms": "10 Cu, bonded to 2 S of the added atoms", "rise_Å": 0.1, "Bader_charge_e": [0.0, 0.25], "change_of_Löwdin_charge_e": 0.25, "back_bonds_an_atom": {"before": 9.8, "kept": 8.2, "broken": 1.6, "new": {"Cu": 0.4}}, "kept_back_bonds": {"to": "Cu", "length_Å": [2.502, 2.557], "ICOHP_eV": [-0.86, -0.75], "ICOBI": [0.117, 0.101]}}, {"atoms": "4 Cu, bonded to 3 S of the added atoms", "rise_Å": 0.72, "Bader_charge_e": [0.0, 0.44], "change_of_Löwdin_charge_e": 0.43, "back_bonds_an_atom": {"before": 7.0, "kept": 4.5, "broken": 2.5}, "kept_back_bonds": {"to": "Cu", "length_Å": [2.484, 2.625], "ICOHP_eV": [-0.95, -0.58], "ICOBI": [0.146, 0.084]}}, {"atoms": "2 lifted Cu, bonded to 3 S of the added atoms", "rise_Å": 2.69, "Bader_charge_e": [-0.01, 0.5], "change_of_Löwdin_charge_e": 0.47, "back_bonds_an_atom": {"before": 11.0, "kept": 3.0, "broken": 8.0, "new": {"Cu": 2.0}}, "kept_back_bonds": {"to": "Cu", "length_Å": [2.478, 2.669], "ICOHP_eV": [-0.9, -0.44], "ICOBI": [0.128, 0.07]}}], "broken_back_bonds_in_the_cell": 22}, "levels_eV": {"work_function_before_and_after": {"r²SCAN+rVV10": [4.54, 5.46], "RPBE": [4.3, 5.14], "rev-vdW-DF2": [4.73, 5.49]}, "its_change": {"r²SCAN+rVV10": 0.91, "RPBE": 0.85, "rev-vdW-DF2": 0.76}}, "other_structures": {"others_that_r²SCAN+rVV10_relaxed_to_within_0.01_to_0.2_eV_a_cell": 4, "some_with_other_sites_or_bonds (which needn't be the next lowest)": [{"r²SCAN+rVV10_energy_above_this_one_eV_a_cell": 0.1, "added_atoms": "4 S bonded to 5 Cu; 2 S bonded to 4 Cu; 2 S bonded to 9 Cu, with at least one of those over 0.6 Å above it. Broken bonds of the surface's own: 21. New ones: 3."}, {"r²SCAN+rVV10_energy_above_this_one_eV_a_cell": 0.21, "added_atoms": "2 S bonded to 3 Cu; 2 S bonded to 6 Cu; 2 S bonded to 6 Cu, with at least one of those over 0.6 Å above it; 2 S bonded to 7 Cu, with at least one of those over 0.6 Å above it. Broken bonds of the surface's own: 22. New ones: 4."}]}, "structure": {"about": "Relaxed in r²SCAN+rVV10, in Cartesian Å, and without its 32 deepest atoms.", "cell": [[10.07, 0.0, 0.0], [0.0, 7.121, 0.0], [0.0, 0.0, 28.0]], "added": ["S 5.40 7.12 12.91", "S 5.41 3.56 12.90", "S 1.95 1.78 12.02", "S 1.94 5.34 12.02", "S 8.79 5.34 11.99", "S 8.79 1.78 11.99", "S 6.37 1.78 9.37", "S 6.37 5.34 9.37"], "others": ["Cu 4.16 1.78 12.28", "Cu 4.16 5.34 12.28", "Cu 7.46 0.00 12.20", "Cu 7.47 3.56 12.20", "Cu 10.05 3.56 11.01", "Cu 10.05 0.00 11.01", "Cu 2.69 3.56 10.86", "Cu 2.69 7.12 10.86", "Cu 5.26 7.12 10.69", "Cu 5.26 3.56 10.69", "Cu 8.77 5.34 9.69", "Cu 8.77 1.78 9.69", "Cu 1.26 1.78 9.68", "Cu 1.26 5.34 9.68", "Cu 3.81 1.78 9.55", "Cu 3.81 5.34 9.55", "Cu 0.02 3.56 8.39", "Cu 0.02 7.12 8.39", "Cu 2.51 3.56 8.32", "Cu 2.51 0.00 8.32", "Cu 7.61 0.00 8.28", "Cu 7.61 3.56 8.28", "Cu 4.99 0.00 8.23", "Cu 4.99 3.56 8.23", "Cu 1.25 5.34 7.10", "Cu 1.25 1.78 7.10", "Cu 8.85 5.34 7.08", "Cu 8.85 1.78 7.08", "Cu 3.74 1.78 7.01", "Cu 3.74 5.34 7.01", "Cu 6.29 1.78 6.99", "Cu 6.29 5.34 6.99"]}, "run_times": ["r²SCAN+rVV10 relaxation of the starting surface in our DFT code, with other functionals' single points (64 atoms): 1,625 s on 16 vCPUs (AMD EPYC).", "r²SCAN+rVV10 relaxations of a gas in our DFT code, with other functionals' single points, 5 runs (1 to 3 atoms): 29 to 671 s each on 8 vCPUs (AMD EPYC).", "relaxations with the treatment undone, on the learned potential PET-MAD-S (1.6): 29 s on 32 vCPUs (Intel Xeon).", "r²SCAN+rVV10 relaxations of the surfaces that products leave behind, in our DFT code, with other functionals' single points, 2 runs (63 to 71 atoms): 877 to 1,213 s each on 32 vCPUs (AMD EPYC, Intel Xeon).", "basin hopping on the learned potentials PET-MAD-XS and PET-MAD-S (1.6), 2 runs (72 atoms): 941 to 1,472 s each on 16 vCPUs (AMD EPYC).", "random changes to structures, with no calculation: 8 s on 4 vCPUs (AMD EPYC).", "relaxations with a learned potential, and not DFT, 3 runs (72 atoms): 1 to 31 s each on one shared H100.", "r²SCAN+rVV10 relaxations of a coverage's candidates in our DFT code, with other functionals' single points, 2 runs (72 atoms): 2,701 to 6,387 s each on 32 vCPUs (AMD EPYC, Intel Xeon 6975P-C)."]}